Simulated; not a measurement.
{"formula": "GeS2", "space_group": "I4_1/acd", "property": "point defect", "of": {"defect": "S vacancy", "site": ["S", "16d", 0, 0.25, 0.0137]}, "method": {"name": "DD-RSH-CAM supercell at one k-point, with the atoms held where r²SCAN+rVV10 left them after a search in PBEsol, and corrected for its size", "program": "VASP 6.6.1, with our DFT code for the band gap and the permittivities, and pydefect 0.10.1 for the correction", "known_error": "Seven anion vacancies' levels were 0.2 eV from measured ones on average."}, "notes": ["Charges from +2 to −2 were calculated, in a supercell of 48 atoms whose images lie 11.0 Å apart. There, at one mean-value k-point, away from Γ, VASP relaxed 16 defect structures with PBEsol, and then, with r²SCAN+rVV10, the best at each charge that the defect held. A relaxation stops, often at its first step in the second functional, once it is predicted to gain under 4 meV more in the first or 8 meV in the second, and that gain is counted. One that runs out of steps may have up to 50 meV left. The size correction (after Kumagai and Oba) uses a static permittivity of 6.4 to 6.8 by axis. Of three sites it is on the one that is lowest at a charge of +2, by 0.31 and 1.77 eV in PBEsol. Its other charges were started only there, and on another site its levels may differ.", "Only the nearest neighbours are listed, so longer bonds may be left out.", "The remaining notes are on the crystal's structure and ground state.", "The gap in r²SCAN+rVV10 is typically 20 to 30% too narrow, by our tests."], "caution": "Some of these results are doubtful; see the notes after them.", "structure": {"origin_choice": 2, "cell": {"a": 11.046, "c": 18.837}, "sites": [["Ge", "32g", 0.0943, 0.1247, 0.3109], ["S", "16d", 0, 0.25, 0.0137], ["S", "16e", 0.2125, 0, 0.25], ["S", "32g", 0.0307, 0.0136, 0.8759]], "relaxed_in": "r²SCAN+rVV10", "starting_structure": "a calculated one from the Materials Project"}, "values": {"host_band_gap_eV": 4.12, "stable_charges": [2, 0, -1, -2], "further_charges_may_be_stable": true, "transition_levels": [{"charges": "+2/0", "above_valence_band_eV": 1.12, "below_conduction_band_eV": 3.0}, {"charges": "0/-1", "above_valence_band_eV": 3.19, "below_conduction_band_eV": 0.93}, {"charges": "-1/-2", "above_valence_band_eV": 3.64, "below_conduction_band_eV": 0.48}]}, "ground_state": {"method": "r²SCAN+rVV10", "program": "our DFT code", "energy_above_hull_meV_per_atom": 0, "magnetic_order": "none"}, "notes_on_the_results": {"notes": ["VASP then ran DD-RSH-CAM on five of the defect's structures and on the perfect cell, with the atoms held. Those are the states that were stable in r²SCAN or might become so, and the hybrid hasn't tested any other charge. The valence-band top is the perfect cell's highest level, moved by r²SCAN's step from its k-point to the true top, and the gap of 4.1 eV is DD-RSH-CAM's by our DFT code. DD-RSH-CAM's share of exact exchange falls from 100% at short range to 20% at long range, which is the inverse of the crystal's electronic permittivity, and is half way between at 0.4 Å.", "As the Fermi level rises through the gap, the defect's charge seems to go from +2 to 0, then −1, then −2. (+2/0) lies 1.12 eV above the valence-band top and 3.00 eV below the conduction-band bottom. It takes more than one electron at once (negative U), and there the charge +1 lies 0.72 eV higher. (0/−1) lies 3.19 eV above the valence-band top and 0.93 eV below the conduction-band bottom. (−1/−2) lies 3.64 eV above the valence-band top and 0.48 eV below the conduction-band bottom.", "Counting from the valence-band top, the study from r²SCAN+rVV10's energies, in HSE06's gap of 3.4 eV, has (+2/0) at 0.76 eV; (0/−1) at 2.43 eV; (−1/−2) at 3.04 eV. That puts (+2/0) 2.59 eV, (0/−1) 0.92 eV and (−1/−2) 0.32 eV below HSE06's conduction-band bottom.", "At a charge of +2, one Ge atom nearby moves 1.5 Å away from the site, and then has 4 S at 2.17 to 2.62 Å, while one other Ge atom moves 1.4 Å away from the site. At a charge of 0, its 2 nearest Ge (at first 2.23 Å away) move about 0.3 Å inwards. At a charge of −1, with one unpaired electron and 68% of the atoms' spin on two Ge and two S, its 2 nearest Ge (at first 2.23 Å away) move about 0.35 Å inwards. At a charge of −2, its 2 nearest Ge (at first 2.23 Å away) move by 0.3 to 0.5 Å inwards.", "The study in r²SCAN has these doubts, which the hybrid hasn't tested. A separate search, for the crystal's doping limits, found this defect lower, with a formation energy at the valence-band top of 6.02 eV at a charge of −2, though perhaps on another site. So a stable charge or a level may be missing or wrong here.", "Another form of this crystal is 2 meV per atom lower, so this one may be unstable to a distortion that this supercell can't hold."]}, "run_times": {"this_property": ["Our DFT code, r²SCAN DFPT permittivity and Born charges with their ground state (48 atoms, 16 k-points, further k-points of its own for the field's response): 49 s on 16 vCPUs (AMD EPYC).", "Our DFT code, RPA@r²SCAN dielectric matrix at one q-point with its ground state (48 atoms, 1 k-point, 4,794 empty bands, 100 eV screening cutoff): 13 min on 16 vCPUs (AMD EPYC).", "Our DFT code, DD-RSH-CAM single point (48 atoms, 9 k-points): 3.5 min on 32 vCPUs (AMD EPYC).", "Our DFT code, DD-RSH-CAM's screened stand-in single point with band energies (48 atoms, 9 k-points, bands at 2 k-points): 5.8 min on 32 vCPUs (AMD EPYC).", "Our DFT code, r²SCAN single point (48 atoms, 2×2×2 k-mesh): 22 s on 4 vCPUs (AMD EPYC).", "Our DFT code, r²SCAN single point (48 atoms, 32 k-points): 20 s on 16 vCPUs (AMD EPYC).", "Our DFT code, r²SCAN single point with band energies, 4 runs (48 atoms): from 15 s (16 k-points, bands at 4 k-points) to 40 s (2×2×2 k-mesh, bands at 31 k-points) on 16 vCPUs (AMD EPYC), summing to 99 s.", "Our DFT code, HSE06 single point with band energies (48 atoms, 9 k-points, bands at 2 k-points): 3.8 min on 32 vCPUs (AMD EPYC).", "Our DFT code, r²SCAN DFPT Γ-point phonons, permittivity and Born charges with their ground state (48 atoms, 16 k-points, further k-points of its own for the field's response): 4.5 min on 16 vCPUs (AMD EPYC).", "pydefect, finite-size charge corrections, 20 runs: 2 to 3 s each on 4 vCPUs, summing to 51 s.", "Its runs, timed or not, include those on the perfect crystal, and the semilocal search for the defect's structures."]}}